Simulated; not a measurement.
{"formula": "BaPd2Al", "space_group": "Pmmn", "property": "electric field gradients and quadrupole couplings", "method": {"name": "r²SCAN", "program": "our DFT code", "known_error": "In our tests on 74 crystals, 83 quadrupole couplings of various elements lay typically 10% from the measured ones, and within 25% four times in five, though small ones can be far off."}, "notes": ["The gradients are for atoms at rest. Vzz is the tensor's principal value of largest size. A coupling is the size of eQVzz/h, for the isotope's tabulated quadrupole moment Q (Stone, IAEA, INDC(NDS)-0833, 2021).", "The gradient at Pd is what is left of large parts that cancel. In our repeats of gradients over 0.3 × 10²¹ V/m² that passed our other checks, our DFT code's and VASP's sizes differed by over a quarter at 3 of 36 sites of Pd and 12 of 55 of Pt."], "caution": "Some of these results are doubtful; see the notes after them.", "values": {"sites": {"Ba": {"Vzz_1e21_V_per_m2": -14.0, "asymmetry": 0.37, "isotope": "137Ba", "quadrupole_coupling_size_MHz": 79.9, "highest_NQR_line_MHz": 40.8}, "Pd": {"Vzz_1e21_V_per_m2": 10.1, "asymmetry": 0.43, "isotope": "105Pd", "quadrupole_coupling_size_MHz": 161, "highest_NQR_line_MHz": 46.6}, "Al": {"Vzz_1e21_V_per_m2": 2.51, "asymmetry": 0.15, "Vzz_axis": "along c", "isotope": "27Al", "quadrupole_coupling_size_MHz": 8.9, "highest_NQR_line_MHz": 2.66}}}, "structure": {"origin_choice": 2, "cell": {"a": 4.349, "b": 6.994, "c": 6.288}, "sites": [["Ba", "2a", 0.25, 0.25, 0.1396], ["Pd", "4e", 0.25, 0.0554, 0.6255], ["Al", "2b", 0.25, 0.75, 0.3908]], "relaxed_in": "r²SCAN", "starting_structure": "a calculated one from the Open Quantum Materials Database"}, "ground_state": {"method": "r²SCAN", "program": "our DFT code", "energy_above_hull_meV_per_atom": 0, "magnetic_order": "none"}, "notes_on_the_results": {"notes": ["By Löwdin's projections, Al's p orbital along the axis of Vzz holds 0.69 electrons, and the two across it 0.75 each on average. These counts move charge from anions to cations, so they compare only between sites with like neighbours, and to about 0.03 electron. In our tests an imbalance of under 0.2 electron followed the gradient poorly.", "At Ba and Pd, a coarser mesh of k-points may change the gradient by up to a quarter, or by 0.04 × 10²¹ V/m² where it is small."]}, "run_times": {"this_property": ["Our DFT code, r²SCAN single point with electric field gradients, 2 runs (8 atoms): 11 s (1,008 k-points) and 17 s (2,112 k-points) on 16 vCPUs (AMD EPYC).", "Our DFT code, r²SCAN single point (8 atoms, 480 k-points): 28 s on 4 vCPUs (AMD EPYC).", "Together these used 9.3 vCPU-minutes."]}}